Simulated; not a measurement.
{"formula": "BaMnF5", "space_group": "P2_12_12_1", "property": "dielectric response", "method": {"name": "r²SCAN+U (U = 1.7 eV on Mn) finite displacements for the vibrations and the Born charges, by forces and Berry phases, and HSE06 perturbation theory for the electronic permittivity, at 0 K, in its magnetic order", "program": "dft", "known_error": "In our tests of this method on magnetic insulators in which HSE06 gave a value, most of them with a U, the electronic permittivity was typically 5% from the measured one (12 crystals, whose mean errors reached 10%), and the static one typically 7% (15, many measured at room temperature, whose mean errors reached 21%)."}, "notes": ["Perturbation theory here doesn't take r²SCAN with spin, so the electronic permittivity is HSE06's, on the same structure.", "The indices and the reflectance, at normal incidence, hold well below the gap and above the vibrations, and the polarisability is by Clausius and Mossotti's relation. A single permittivity is a mean over directions, and the single index and the reflectance follow from the mean electronic permittivity. The principal indices are listed lowest first, and the birefringence is their spread.", "Tensors have x along a and y in the plane of a and b, and a Born tensor is that of the atom at its site's listed position, with a row for each direction of the field. An element's sites are numbered in the structure's order.", "The listed frequencies are harmonic, at Γ and transverse, with each degenerate set given once. Stability away from Γ wasn't calculated.", "The static permittivity is for a cell that keeps its shape, so it leaves out any part from a piezoelectric strain.", "The remaining notes are on the crystal's structure and ground state.", "In our tests on five chlorides and bromides, the gap in r²SCAN with a U was up to 1.5 eV too narrow. We have tested no fluoride, whose gap may be several eV too narrow.", "r²SCAN+U can choose the wrong magnetic order, or give one to a crystal that really has none."], "caution": "The crystal's structure or ground state is in some doubt; see the notes after the results.", "structure": {"cell": {"a": 4.836, "b": 5.82, "c": 14.148}, "sites": [["Ba", "4a", 0.2362, 0.1301, 0.1617], ["Mn", "4a", 0.1568, 0.114, 0.4159], ["F", "4a", -0.0012, 0.8857, 0.4874], ["F", "4a", 0.0533, 0.8755, 0.003], ["F", "4a", 0.1463, 0.615, 0.1651], ["F", "4a", 0.1942, 0.1293, 0.8226], ["F", "4a", 0.2047, 0.6465, 0.8416]], "relaxed_in": "r²SCAN+U (U = 1.7 eV on Mn)", "starting_structure": "a measured one from the Crystallography Open Database"}, "values": {"static_permittivity": 8.83, "electronic_permittivity": 2.45, "ionic_permittivity": 6.37, "refractive_index": 1.57, "principal_refractive_indices": [1.556, 1.558, 1.586], "birefringence": 0.03, "reflectance_below_the_gap": 0.049, "electronic_polarisability_Å3_per_formula_unit": 7.76, "static_permittivity_tensor": [[8.77, 0, 0], [0, 9.04, 0], [0, 0, 8.67]], "electronic_permittivity_tensor": [[2.42, 0, 0], [0, 2.43, 0], [0, 0, 2.51]], "born_charges_e": [{"site": "Ba", "mean": 2.73, "tensor": [[2.61, -0.09, 0.02], [-0.06, 2.74, -0.03], [-0.03, 0.03, 2.83]]}, {"site": "Mn", "mean": 2.98, "tensor": [[2.92, -0.04, 0.02], [0.2, 2.86, -0.09], [0.22, -0.22, 3.17]]}, {"site": "F1", "mean": -1.08, "tensor": [[-0.8, -0.29, 0.07], [-0.34, -1.28, 0.33], [-0.01, 0.21, -1.15]]}, {"site": "F2", "mean": -1.06, "tensor": [[-1.23, -0.12, 0.58], [-0.22, -0.77, 0.14], [0.48, 0.04, -1.2]]}, {"site": "F3", "mean": -1.12, "tensor": [[-1.2, -0.04, -0.31], [0.03, -0.99, 0.09], [-0.45, 0.05, -1.16]]}, {"site": "F4", "mean": -1.31, "tensor": [[-1.29, 0.3, -0.13], [0.34, -1.32, 0.17], [-0.12, 0.18, -1.31]]}, {"site": "F5", "mean": -1.15, "tensor": [[-1.02, -0.27, -0.22], [-0.28, -1.23, -0.27], [-0.24, -0.4, -1.19]]}], "infrared_active_frequencies_cm-1": [50, 60, 60, 81, 88, 92, 99, 106, 107, 107, 109, 112, 118, 120, 125, 125, 129, 133, 148, 158, 160, 163, 168, 174, 199, 206, 213, 222, 228, 236, 244, 246, 257, 261, 262, 264, 283, 284, 290, 305, 306, 310, 325, 329, 333, 359, 370, 378, 382, 392, 394, 512, 530, 542, 566, 571, 580, 590, 600, 642], "permittivity_that_each_adds": [0.0, 0.01, 0.01, 0.02, 0.99, 0.04, 0.11, 1.48, 0.25, 0.16, 0.0, 0.4, 0.0, 0.42, 0.2, 0.06, 0.0, 0.08, 0.33, 0.01, 0.11, 0.1, 0.0, 0.0, 0.02, 0.03, 0.01, 0.0, 0.05, 0.01, 0.22, 0.01, 0.0, 0.1, 0.0, 0.02, 0.03, 0.2, 0.05, 0.06, 0.0, 0.02, 0.01, 0.01, 0.0, 0.15, 0.04, 0.06, 0.03, 0.0, 0.0, 0.06, 0.04, 0.0, 0.08, 0.01, 0.1, 0.11, 0.0, 0.02], "other_optical_frequencies_cm-1": [33, 46, 79, 92, 103, 110, 122, 165, 174, 214, 217, 230, 255, 275, 302, 318, 356, 383, 511, 578, 599], "highest_polar_longitudinal_frequency_cm-1": 659}, "ground_state": {"method": "r²SCAN+U", "program": "dft", "energy_above_hull_meV_per_atom": 0, "magnetic_order": "ferromagnetic", "kind_of_order_is_decided_in_this_method": false}, "notes_on_the_results": {"notes": ["Of the 6.37 that the ions add to the mean permittivity, 1.48 comes from the vibration at 106 cm⁻¹ (kinetic energy 47% Ba, 39% F and 15% Mn) and 0.99 from that at 88 cm⁻¹ (47% Ba, 39% F and 15% Mn). The polar vibrations' mean frequency, weighted by what each adds and taken over inverse squares, is 121 cm⁻¹.", "The lowest optical vibration's kinetic energy is 42% Ba, 35% F and 23% Mn, and the highest one's 59% F and 41% Mn.", "For comparison, the crystal was relaxed again and calculated wholly in PBEsol, with a U of 3.9 eV on Mn. Its volume there is 0.6% larger. That gives a mean electronic permittivity of 2.75 and a static one of 10.2, with the lowest vibration at 41 cm⁻¹. That relaxation, and any run in PBEsol with phonons or Berry phases, count in this record's times, but not in its values.", "The remaining notes are on the crystal's structure and ground state.", "The magnetic order is undecided, since the lowest states are too close to rank with confidence.", "The gap depends on the order: in r²SCAN+U and on the same k-points, another state, with opposed spins and no net moment, has a gap that is 0.11 eV wider."]}, "run_times": {"this_property": ["r²SCAN+U finite-difference Γ-point phonons with their ground state (28 atoms, 40 k-points, spin-polarised): 30 min on 16 vCPUs (AMD EPYC).", "r²SCAN+U single point with Berry-phase polarisation, 43 runs (28 atoms, 60 k-points, spin-polarised): 2.3 to 3.5 min each on 16 vCPUs (AMD EPYC), summing to 2.1 h.", "HSE06 single point (28 atoms, 12 k-points, spin-polarised): 4.3 min on 16 vCPUs (AMD EPYC).", "HSE06 DFPT permittivity and Born charges with their ground state (28 atoms, 12 k-points, spin-polarised): 18 min on 32 vCPUs (AMD EPYC).", "PBEsol+U single point, 2 runs (28 atoms, 24 k-points, spin-polarised): 37 s each on 4 vCPUs (AMD EPYC).", "PBEsol+U single point (28 atoms, 100 k-points, spin-polarised): 36 s on 16 vCPUs (AMD EPYC).", "PBEsol+U search for the lowest filling of the orbitals (28 atoms, 9 k-points, spin-polarised, light settings): 25 s on 4 vCPUs (AMD EPYC).", "PBEsol+U relaxation (28 atoms, 24 k-points, spin-polarised, 7 steps): 34 s on 16 vCPUs (AMD EPYC).", "PBEsol+U single point with band energies, 2 runs (28 atoms, 100 k-points, spin-polarised): 43 s (bands at 11 k-points) and 63 s (bands at 49 k-points) on 16 vCPUs (AMD EPYC).", "PBEsol+U DFPT Γ-point phonons, permittivity and Born charges with their ground state (28 atoms, 40 k-points, 160-point k-mesh for the field's response in a reduced basis, spin-polarised): 38 min on 16 vCPUs (AMD EPYC).", "Together these used 63 vCPU-hours."]}}